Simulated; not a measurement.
{"formula": "VPdGa2", "space_group": "P4/mmm", "property": "Bader charges", "method": {"name": "r²SCAN, with Bader's analysis of the density", "program": "our DFT code", "known_error": "In our tests on over 100 crystals, our DFT code's and VASP's mean charges of an element differed by 0.01 e in the median, and by about 0.3 e at most, in perchlorates, where our DFT code's match a calculation with all the electrons."}, "notes": ["A Bader charge is not an oxidation state: in a salt it's usually smaller, and in an alloy it also counts how the atoms share the space.", "Our own script averages the atoms' charges, and gives any maximum of the density on a bond between two like atoms of a non-metal or metalloid to those atoms.", "Electrons between the atoms, as in an electride, count as an atom's unless the density has a maximum there.", "The remaining notes are on the crystal's structure and ground state.", "r²SCAN can give a metal moments that are too large, or that the real one lacks, and can choose the wrong order."], "structure": {"cell": {"a": 2.772, "c": 7.483}, "sites": [["V", "1a", 0, 0, 0], ["Pd", "1b", 0, 0, 0.5], ["Ga", "2h", 0.5, 0.5, 0.2558]], "relaxed_in": "r²SCAN", "starting_structure": "a calculated one from the Alexandria database"}, "values": {"mean_charges_e": {"V": 0.65, "Pd": -0.52, "Ga": -0.07}, "mean_basin_volumes_Å3": {"V": 12.3, "Pd": 16.1, "Ga": 14.6}}, "ground_state": {"method": "r²SCAN", "program": "our DFT code", "energy_above_hull_meV_per_atom": 72, "magnetic_order": "antiferromagnetic"}, "run_times": {"this_property": ["Our DFT code, r²SCAN single point with Bader charges (8 atoms, 810 k-points, spin-polarised): 71 s on 4 vCPUs (Intel Xeon)."]}}